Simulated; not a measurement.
{"series": "Guests in NbC, on the C site", "what_changes": "the guest", "about": "These values are gathered from the members' own records, and the series may have further members that aren't given here. A pair of members is compared in the methods that have both. The methods disagree on it if two put it in opposite orders, each by more than any stated margin, and it's otherwise too close to tell if one is within that margin. Signs are counted likewise. A percentage is null where the mean size is within the margin. Agreement between methods doesn't show that they're right.", "quantities": [{"quantity": "the solution energy from the guest's element, with the replaced atom going to its own pure element, in eV", "methods_and_checks": ["Calculated in the DFT code at 0 K, at r²SCAN's structures, which began from a learned potential's search. The other methods are single points. These solution energies haven't been checked against measurements."], "members": [{"member": "Be", "note": "Its own record lists a doubt.", "r²SCAN": 1.7, "PBEsol": 1.5, "RPBE": 1.45, "optB86b-vdW": 1.56}, {"member": "Al", "note": "Its own record lists a doubt.", "r²SCAN": 4.84, "PBEsol": 4.5, "RPBE": 4.44, "optB86b-vdW": 4.52}, {"member": "Si", "note": "Its own record lists a doubt.", "r²SCAN": 3.37, "PBEsol": 3.07, "RPBE": 3.09, "optB86b-vdW": 3.19}, {"member": "Mn", "note": "Its own record lists a doubt.", "r²SCAN": 4.84, "PBEsol": 4.29, "RPBE": 4.34, "optB86b-vdW": 4.24}, {"member": "Fe", "note": "Its own record lists a doubt.", "r²SCAN": 3.97, "PBEsol": 3.27, "RPBE": 3.42, "optB86b-vdW": 3.28}, {"member": "Co", "note": "Its own record lists a doubt.", "r²SCAN": 2.79, "PBEsol": 2.41, "RPBE": 2.51, "optB86b-vdW": 2.42}, {"member": "Ni", "note": "Its own record lists a doubt.", "r²SCAN": 1.97, "PBEsol": 1.77, "RPBE": 1.83, "optB86b-vdW": 1.79}, {"member": "Cu", "note": "Its own record lists a doubt.", "r²SCAN": 2.6, "PBEsol": 2.41, "RPBE": 2.47, "optB86b-vdW": 2.46}, {"member": "Zn", "note": "Its own record lists a doubt.", "r²SCAN": 3.37, "PBEsol": 3.12, "RPBE": 3.25, "optB86b-vdW": 3.19}, {"member": "Ga", "note": "Its own record lists a doubt.", "r²SCAN": 3.73, "PBEsol": 3.48, "RPBE": 3.63, "optB86b-vdW": 3.58}, {"member": "Ge", "note": "Its own record lists a doubt.", "r²SCAN": 3.73, "PBEsol": 3.47, "RPBE": 3.62, "optB86b-vdW": 3.57}, {"member": "Ru", "note": "Its own record lists a doubt.", "r²SCAN": 4.85, "PBEsol": 4.95, "RPBE": 4.76, "optB86b-vdW": 4.87}, {"member": "Rh", "note": "Its own record lists a doubt.", "r²SCAN": 3.33, "PBEsol": 3.45, "RPBE": 3.3, "optB86b-vdW": 3.39}, {"member": "Pd", "note": "Its own record lists a doubt.", "r²SCAN": 3.08, "PBEsol": 3.09, "RPBE": 3.04, "optB86b-vdW": 3.09}, {"member": "Ag", "note": "Its own record lists a doubt.", "r²SCAN": 4.85, "PBEsol": 4.65, "RPBE": 4.72, "optB86b-vdW": 4.7}, {"member": "Cd", "note": "Its own record lists a doubt.", "r²SCAN": 6.18, "PBEsol": 5.88, "RPBE": 6.04, "optB86b-vdW": 5.93}, {"member": "In", "note": "Its own record lists a doubt.", "r²SCAN": 7.06, "PBEsol": 6.73, "RPBE": 6.91, "optB86b-vdW": 6.81}, {"member": "Sn", "note": "Its own record lists a doubt.", "r²SCAN": 7.35, "PBEsol": 7.04, "RPBE": 7.1, "optB86b-vdW": 7.1}, {"member": "Sb", "note": "Its own record lists a doubt.", "r²SCAN": 7.16, "PBEsol": 6.89, "RPBE": 6.92, "optB86b-vdW": 6.95}, {"member": "Os", "note": "Its own record lists a doubt.", "r²SCAN": 6.1, "PBEsol": 6.23, "RPBE": 5.97, "optB86b-vdW": 6.08}, {"member": "Ir", "note": "Its own record lists a doubt.", "r²SCAN": 4.21, "PBEsol": 4.42, "RPBE": 4.18, "optB86b-vdW": 4.29}, {"member": "Pt", "note": "Its own record lists a doubt.", "r²SCAN": 3.21, "PBEsol": 3.38, "RPBE": 3.21, "optB86b-vdW": 3.31}, {"member": "Au", "note": "Its own record lists a doubt.", "r²SCAN": 4.32, "PBEsol": 4.3, "RPBE": 4.25, "optB86b-vdW": 4.29}, {"member": "Bi", "note": "Its own record lists a doubt.", "r²SCAN": 9.01, "PBEsol": 8.71, "RPBE": 8.79, "optB86b-vdW": 8.76}], "agreement": {"margin": 0.05, "PBEsol against r²SCAN": {"on_each_member's_sign": {"agree": 24, "disagree": 0}, "on_each_pair's_order": {"agree": 251, "disagree": 9, "too_close_to_tell": 16}, "mean_difference": -0.192, "mean_absolute_difference_as_percent_of_the_mean_size": 5.7, "mean_absolute_difference_in_changes_between_members_as_percent_of_their_mean_size": 12.1}, "RPBE against r²SCAN": {"on_each_member's_sign": {"agree": 24, "disagree": 0}, "on_each_pair's_order": {"agree": 259, "disagree": 3, "too_close_to_tell": 14}, "mean_difference": -0.183, "mean_absolute_difference_as_percent_of_the_mean_size": 4.1, "mean_absolute_difference_in_changes_between_members_as_percent_of_their_mean_size": 7.4}, "optB86b-vdW against r²SCAN": {"on_each_member's_sign": {"agree": 24, "disagree": 0}, "on_each_pair's_order": {"agree": 255, "disagree": 6, "too_close_to_tell": 15}, "mean_difference": -0.177, "mean_absolute_difference_as_percent_of_the_mean_size": 4.5, "mean_absolute_difference_in_changes_between_members_as_percent_of_their_mean_size": 10.0}}}, {"quantity": "the migration barrier of the guest and a vacancy as a pair, along the easiest direction, in eV", "methods_and_checks": ["Calculated in the DFT code at 0 K, at r²SCAN's structures, which began from a learned potential's search. The other methods are single points. In compounds, activation energies were on average 51% off the measured ones, and 9 of 10 were too high. That misses our mark for the values."], "members": [{"member": "Be", "note": "Its own record lists a doubt.", "r²SCAN": 2.37, "PBEsol": 2.36, "RPBE": 2.15, "optB86b-vdW": 2.36}, {"member": "Al", "note": "Its own record lists a doubt.", "r²SCAN": 1.97, "PBEsol": 2.12, "RPBE": 1.86, "optB86b-vdW": 2.08}, {"member": "Si", "note": "Its own record lists a doubt.", "r²SCAN": 2.38, "PBEsol": 2.42, "RPBE": 2.26, "optB86b-vdW": 2.48}, {"member": "Mn", "note": "Its own record lists a doubt.", "r²SCAN": 2.09, "PBEsol": 2.13, "RPBE": 2.02, "optB86b-vdW": 2.01}, {"member": "Fe", "note": "Its own record lists a doubt.", "r²SCAN": 2.11, "PBEsol": 2.12, "RPBE": 1.9, "optB86b-vdW": 2.13}, {"member": "Co", "note": "Its own record lists a doubt.", "r²SCAN": 2.34, "PBEsol": 2.37, "RPBE": 2.14, "optB86b-vdW": 2.38}, {"member": "Ni", "note": "Its own record lists a doubt.", "r²SCAN": 2.53, "PBEsol": 2.59, "RPBE": 2.36, "optB86b-vdW": 2.58}, {"member": "Cu", "note": "Its own record lists a doubt.", "r²SCAN": 2.63, "PBEsol": 2.7, "RPBE": 2.48, "optB86b-vdW": 2.69}, {"member": "Zn", "note": "Its own record lists a doubt.", "r²SCAN": 2.58, "PBEsol": 2.68, "RPBE": 2.47, "optB86b-vdW": 2.7}, {"member": "Ga", "note": "Its own record lists a doubt.", "r²SCAN": 2.69, "PBEsol": 2.82, "RPBE": 2.59, "optB86b-vdW": 2.83}, {"member": "Ge", "note": "Its own record lists a doubt.", "r²SCAN": 3.26, "PBEsol": 3.27, "RPBE": 3.03, "optB86b-vdW": 3.24}, {"member": "Ru", "note": "Its own record lists a doubt.", "r²SCAN": 2.45, "PBEsol": 2.41, "RPBE": 2.21, "optB86b-vdW": 2.43}, {"member": "Rh", "note": "Its own record lists a doubt.", "r²SCAN": 2.78, "PBEsol": 2.72, "RPBE": 2.53, "optB86b-vdW": 2.74}, {"member": "Pd", "note": "Its own record lists a doubt.", "r²SCAN": 3.07, "PBEsol": 3.0, "RPBE": 2.82, "optB86b-vdW": 3.02}, {"member": "Ag", "note": "Its own record lists a doubt.", "r²SCAN": 3.13, "PBEsol": 3.1, "RPBE": 2.91, "optB86b-vdW": 3.1}, {"member": "Cd", "note": "Its own record lists a doubt.", "r²SCAN": 2.96, "PBEsol": 3.0, "RPBE": 2.78, "optB86b-vdW": 2.98}, {"member": "In", "note": "Its own record lists a doubt.", "r²SCAN": 2.75, "PBEsol": 2.75, "RPBE": 2.58, "optB86b-vdW": 2.81}, {"member": "Sn", "note": "Its own record lists a doubt.", "r²SCAN": 2.8, "PBEsol": 2.79, "RPBE": 2.61, "optB86b-vdW": 2.85}, {"member": "Sb", "note": "Its own record lists a doubt.", "r²SCAN": 3.19, "PBEsol": 3.15, "RPBE": 2.93, "optB86b-vdW": 3.17}, {"member": "Os", "note": "Its own record lists a doubt.", "r²SCAN": 2.34, "PBEsol": 2.3, "RPBE": 2.09, "optB86b-vdW": 2.33}, {"member": "Ir", "note": "Its own record lists a doubt.", "r²SCAN": 2.73, "PBEsol": 2.67, "RPBE": 2.47, "optB86b-vdW": 2.71}, {"member": "Pt", "note": "Its own record lists a doubt.", "r²SCAN": 3.15, "PBEsol": 3.06, "RPBE": 2.88, "optB86b-vdW": 3.1}, {"member": "Au", "note": "Its own record lists a doubt.", "r²SCAN": 3.38, "PBEsol": 3.3, "RPBE": 3.12, "optB86b-vdW": 3.33}, {"member": "Bi", "note": "Its own record lists a doubt.", "r²SCAN": 3.39, "PBEsol": 3.53, "RPBE": 3.12, "optB86b-vdW": 3.52}], "agreement": {"margin": 0.05, "PBEsol against r²SCAN": {"on_each_member's_sign": {"agree": 24, "disagree": 0}, "on_each_pair's_order": {"agree": 242, "disagree": 2, "too_close_to_tell": 32}, "mean_difference": 0.0121, "mean_absolute_difference_as_percent_of_the_mean_size": 2.1, "mean_absolute_difference_in_changes_between_members_as_percent_of_their_mean_size": 16.7}, "RPBE against r²SCAN": {"on_each_member's_sign": {"agree": 24, "disagree": 0}, "on_each_pair's_order": {"agree": 248, "disagree": 1, "too_close_to_tell": 27}, "mean_difference": -0.198, "mean_absolute_difference_as_percent_of_the_mean_size": 7.3, "mean_absolute_difference_in_changes_between_members_as_percent_of_their_mean_size": 14.4}, "optB86b-vdW against r²SCAN": {"on_each_member's_sign": {"agree": 24, "disagree": 0}, "on_each_pair's_order": {"agree": 246, "disagree": 2, "too_close_to_tell": 28}, "mean_difference": 0.0208, "mean_absolute_difference_as_percent_of_the_mean_size": 2.0, "mean_absolute_difference_in_changes_between_members_as_percent_of_their_mean_size": 15.3}}}, {"quantity": "the activation energy at a fixed concentration of vacancies, in eV", "methods_and_checks": ["Calculated in the DFT code at 0 K, at r²SCAN's structures, which began from a learned potential's search. The other methods are single points. In compounds, activation energies were on average 51% off the measured ones, and 9 of 10 were too high. That misses our mark for the values."], "members": [{"member": "Be", "note": "Its own record lists a doubt.", "r²SCAN": 2.44, "PBEsol": 2.5, "RPBE": 2.28, "optB86b-vdW": 2.47}, {"member": "Al", "note": "Its own record lists a doubt.", "r²SCAN": 2.04, "PBEsol": 2.22, "RPBE": 1.95, "optB86b-vdW": 2.17}, {"member": "Si", "note": "Its own record lists a doubt.", "r²SCAN": 2.39, "PBEsol": 2.45, "RPBE": 2.28, "optB86b-vdW": 2.5}, {"member": "Mn", "note": "Its own record lists a doubt.", "r²SCAN": 1.88, "PBEsol": 1.89, "RPBE": 1.66, "optB86b-vdW": 1.91}, {"member": "Fe", "note": "Its own record lists a doubt.", "r²SCAN": 2.13, "PBEsol": 2.12, "RPBE": 1.9, "optB86b-vdW": 2.14}, {"member": "Co", "note": "Its own record lists a doubt.", "r²SCAN": 2.34, "PBEsol": 2.36, "RPBE": 2.13, "optB86b-vdW": 2.37}, {"member": "Ni", "note": "Its own record lists a doubt.", "r²SCAN": 2.58, "PBEsol": 2.64, "RPBE": 2.4, "optB86b-vdW": 2.63}, {"member": "Cu", "note": "Its own record lists a doubt.", "r²SCAN": 2.69, "PBEsol": 2.75, "RPBE": 2.52, "optB86b-vdW": 2.74}, {"member": "Zn", "note": "Its own record lists a doubt.", "r²SCAN": 2.64, "PBEsol": 2.75, "RPBE": 2.53, "optB86b-vdW": 2.77}, {"member": "Ga", "note": "Its own record lists a doubt.", "r²SCAN": 2.72, "PBEsol": 2.84, "RPBE": 2.6, "optB86b-vdW": 2.86}, {"member": "Ge", "note": "Its own record lists a doubt.", "r²SCAN": 3.29, "PBEsol": 3.29, "RPBE": 3.05, "optB86b-vdW": 3.26}, {"member": "Ru", "note": "Its own record lists a doubt.", "r²SCAN": 2.45, "PBEsol": 2.37, "RPBE": 2.17, "optB86b-vdW": 2.39}, {"member": "Rh", "note": "Its own record lists a doubt.", "r²SCAN": 2.79, "PBEsol": 2.71, "RPBE": 2.51, "optB86b-vdW": 2.73}, {"member": "Pd", "note": "Its own record lists a doubt.", "r²SCAN": 3.08, "PBEsol": 3.0, "RPBE": 2.8, "optB86b-vdW": 3.02}, {"member": "Ag", "note": "Its own record lists a doubt.", "r²SCAN": 3.13, "PBEsol": 3.09, "RPBE": 2.89, "optB86b-vdW": 3.09}, {"member": "Cd", "note": "Its own record lists a doubt.", "r²SCAN": 2.97, "PBEsol": 3.0, "RPBE": 2.77, "optB86b-vdW": 2.98}, {"member": "In", "note": "Its own record lists a doubt.", "r²SCAN": 2.8, "PBEsol": 2.81, "RPBE": 2.62, "optB86b-vdW": 2.86}, {"member": "Sn", "note": "Its own record lists a doubt.", "r²SCAN": 2.84, "PBEsol": 2.82, "RPBE": 2.63, "optB86b-vdW": 2.88}, {"member": "Sb", "note": "Its own record lists a doubt.", "r²SCAN": 3.21, "PBEsol": 3.16, "RPBE": 2.94, "optB86b-vdW": 3.18}, {"member": "Os", "note": "Its own record lists a doubt.", "r²SCAN": 2.34, "PBEsol": 2.27, "RPBE": 2.06, "optB86b-vdW": 2.31}, {"member": "Ir", "note": "Its own record lists a doubt.", "r²SCAN": 2.73, "PBEsol": 2.64, "RPBE": 2.44, "optB86b-vdW": 2.69}, {"member": "Pt", "note": "Its own record lists a doubt.", "r²SCAN": 3.15, "PBEsol": 3.05, "RPBE": 2.85, "optB86b-vdW": 3.09}, {"member": "Au", "note": "Its own record lists a doubt.", "r²SCAN": 3.38, "PBEsol": 3.29, "RPBE": 3.1, "optB86b-vdW": 3.32}, {"member": "Bi", "note": "Its own record lists a doubt.", "r²SCAN": 3.37, "PBEsol": 3.48, "RPBE": 3.12, "optB86b-vdW": 3.41}], "agreement": {"margin": 0.05, "all methods": {"on_each_member's_sign": {"agree": 24, "disagree": 0}, "on_each_pair's_order": {"agree": 244, "disagree": 4, "too_close_to_tell": 28}}, "PBEsol against r²SCAN": {"on_each_member's_sign": {"agree": 24, "disagree": 0}, "on_each_pair's_order": {"agree": 246, "disagree": 4, "too_close_to_tell": 26}, "mean_difference": 0.005, "mean_absolute_difference_as_percent_of_the_mean_size": 2.4, "mean_absolute_difference_in_changes_between_members_as_percent_of_their_mean_size": 18.4}, "RPBE against r²SCAN": {"on_each_member's_sign": {"agree": 24, "disagree": 0}, "on_each_pair's_order": {"agree": 247, "disagree": 3, "too_close_to_tell": 26}, "mean_difference": -0.216, "mean_absolute_difference_as_percent_of_the_mean_size": 7.9, "mean_absolute_difference_in_changes_between_members_as_percent_of_their_mean_size": 15.0}, "optB86b-vdW against r²SCAN": {"on_each_member's_sign": {"agree": 24, "disagree": 0}, "on_each_pair's_order": {"agree": 250, "disagree": 3, "too_close_to_tell": 23}, "mean_difference": 0.0162, "mean_absolute_difference_as_percent_of_the_mean_size": 2.0, "mean_absolute_difference_in_changes_between_members_as_percent_of_their_mean_size": 15.1}}}, {"quantity": "the binding energy of the lowest pair of the guest and a vacancy, positive where they attract, in eV", "methods_and_checks": ["Calculated in the DFT code at 0 K, at r²SCAN's structures, which began from a learned potential's search. The other methods are single points. In compounds, activation energies were on average 51% off the measured ones, and 9 of 10 were too high. That misses our mark for the values."], "members": [{"member": "Be", "note": "Its own record lists a doubt.", "r²SCAN": -0.07, "PBEsol": -0.15, "RPBE": -0.13, "optB86b-vdW": -0.11}, {"member": "Al", "note": "Its own record lists a doubt.", "r²SCAN": -0.08, "PBEsol": -0.09, "RPBE": -0.08, "optB86b-vdW": -0.09}, {"member": "Si", "note": "Its own record lists a doubt.", "r²SCAN": 0.0, "PBEsol": -0.03, "RPBE": -0.02, "optB86b-vdW": -0.03}, {"member": "Mn", "note": "Its own record lists a doubt.", "r²SCAN": 0.21, "PBEsol": 0.24, "RPBE": 0.36, "optB86b-vdW": 0.1}, {"member": "Fe", "note": "Its own record lists a doubt.", "r²SCAN": -0.03, "PBEsol": -0.01, "RPBE": 0.0, "optB86b-vdW": -0.01}, {"member": "Co", "note": "Its own record lists a doubt.", "r²SCAN": -0.01, "PBEsol": 0.01, "RPBE": 0.01, "optB86b-vdW": 0.01}, {"member": "Ni", "note": "Its own record lists a doubt.", "r²SCAN": -0.05, "PBEsol": -0.05, "RPBE": -0.04, "optB86b-vdW": -0.05}, {"member": "Cu", "note": "Its own record lists a doubt.", "r²SCAN": -0.05, "PBEsol": -0.05, "RPBE": -0.04, "optB86b-vdW": -0.05}, {"member": "Zn", "note": "Its own record lists a doubt.", "r²SCAN": -0.06, "PBEsol": -0.07, "RPBE": -0.06, "optB86b-vdW": -0.07}, {"member": "Ga", "note": "Its own record lists a doubt.", "r²SCAN": -0.03, "PBEsol": -0.02, "RPBE": -0.02, "optB86b-vdW": -0.02}, {"member": "Ge", "note": "Its own record lists a doubt.", "r²SCAN": -0.03, "PBEsol": -0.02, "RPBE": -0.02, "optB86b-vdW": -0.02}, {"member": "Ru", "note": "Its own record lists a doubt.", "r²SCAN": 0.01, "PBEsol": 0.04, "RPBE": 0.04, "optB86b-vdW": 0.03}, {"member": "Rh", "note": "Its own record lists a doubt.", "r²SCAN": -0.01, "PBEsol": 0.01, "RPBE": 0.02, "optB86b-vdW": 0.01}, {"member": "Pd", "note": "Its own record lists a doubt.", "r²SCAN": -0.02, "PBEsol": 0.0, "RPBE": 0.01, "optB86b-vdW": 0.0}, {"member": "Ag", "note": "Its own record lists a doubt.", "r²SCAN": -0.01, "PBEsol": 0.01, "RPBE": 0.02, "optB86b-vdW": 0.01}, {"member": "Cd", "note": "Its own record lists a doubt.", "r²SCAN": -0.01, "PBEsol": 0.0, "RPBE": 0.01, "optB86b-vdW": 0.0}, {"member": "In", "note": "Its own record lists a doubt.", "r²SCAN": -0.06, "PBEsol": -0.05, "RPBE": -0.05, "optB86b-vdW": -0.06}, {"member": "Sn", "note": "Its own record lists a doubt.", "r²SCAN": -0.04, "PBEsol": -0.03, "RPBE": -0.02, "optB86b-vdW": -0.03}, {"member": "Sb", "note": "Its own record lists a doubt.", "r²SCAN": -0.03, "PBEsol": -0.01, "RPBE": 0.0, "optB86b-vdW": -0.01}, {"member": "Os", "note": "Its own record lists a doubt.", "r²SCAN": -0.01, "PBEsol": 0.03, "RPBE": 0.03, "optB86b-vdW": 0.02}, {"member": "Ir", "note": "Its own record lists a doubt.", "r²SCAN": 0.0, "PBEsol": 0.02, "RPBE": 0.03, "optB86b-vdW": 0.02}, {"member": "Pt", "note": "Its own record lists a doubt.", "r²SCAN": -0.01, "PBEsol": 0.01, "RPBE": 0.02, "optB86b-vdW": 0.01}, {"member": "Au", "note": "Its own record lists a doubt.", "r²SCAN": 0.0, "PBEsol": 0.01, "RPBE": 0.02, "optB86b-vdW": 0.01}, {"member": "Bi", "note": "Its own record lists a doubt.", "r²SCAN": 0.02, "PBEsol": 0.05, "RPBE": 0.0, "optB86b-vdW": 0.11}], "agreement": {"margin": 0.05, "PBEsol against r²SCAN": {"on_each_member's_sign": {"agree": 4, "disagree": 0, "too_close_to_tell": 20}, "on_each_pair's_order": {"agree": 59, "disagree": 0, "too_close_to_tell": 217}, "mean_difference": 0.00917, "mean_absolute_difference_as_percent_of_the_mean_size": null, "mean_absolute_difference_in_changes_between_members_as_percent_of_their_mean_size": null}, "RPBE against r²SCAN": {"on_each_member's_sign": {"agree": 4, "disagree": 0, "too_close_to_tell": 20}, "on_each_pair's_order": {"agree": 55, "disagree": 0, "too_close_to_tell": 221}, "mean_difference": 0.0192, "mean_absolute_difference_as_percent_of_the_mean_size": null, "mean_absolute_difference_in_changes_between_members_as_percent_of_their_mean_size": null}, "optB86b-vdW against r²SCAN": {"on_each_member's_sign": {"agree": 5, "disagree": 0, "too_close_to_tell": 19}, "on_each_pair's_order": {"agree": 58, "disagree": 0, "too_close_to_tell": 218}, "mean_difference": 0.00625, "mean_absolute_difference_as_percent_of_the_mean_size": null, "mean_absolute_difference_in_changes_between_members_as_percent_of_their_mean_size": null}}}]}